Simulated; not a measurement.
{"formula": "La(SH)S", "space_group": "P2_1/m", "property": "Bader charges", "method": {"name": "r²SCAN, with Bader's analysis of the density", "program": "our DFT code", "known_error": "In our tests on over 100 crystals, our DFT code's and VASP's mean charges of an element differed by 0.01 e in the median, and by about 0.3 e at most, in perchlorates, where our DFT code's match a calculation with all the electrons."}, "notes": ["Sites are numbered by element in the order of the structure's list, and are given only where an element's atoms differ by 0.05 e or more.", "A Bader charge is not an oxidation state: in a salt it's usually smaller, and in an alloy it also counts how the atoms share the space.", "Our own script averages the atoms' charges, and gives any maximum of the density on a bond between two like atoms of a non-metal or metalloid to those atoms.", "The remaining notes are on the crystal's structure and ground state.", "The gap in r²SCAN is typically 20 to 30% too narrow, by our tests."], "values": {"mean_charges_e": {"La": 1.96, "H": -0.01, "S": -0.98}, "charges_of_unlike_sites_e": {"S1": -1.27, "S2": -0.68}, "mean_basin_volumes_Å3": {"La": 21.5, "H": 6.8, "S": 30.6}}, "structure": {"cell": {"a": 5.568, "b": 4.491, "c": 7.571, "beta": 108.72}, "sites": [["La", "2e", 0.1724, 0.25, 0.3165], ["H", "2e", 0.5123, 0.25, 0.9269], ["S", "2e", 0.7261, 0.25, 0.4329], ["S", "2e", 0.7584, 0.25, 0.9395]], "relaxed_in": "r²SCAN", "starting_structure": "a calculated one, made by putting other elements into a structure from the Materials Project or the Crystallography Open Database and relaxing it with the learned potential PET-OMat"}, "ground_state": {"method": "r²SCAN", "program": "our DFT code", "energy_above_hull_meV_per_atom": 6, "magnetic_order": "none"}, "run_times": {"this_property": ["Our DFT code, r²SCAN single point with Bader charges (8 atoms, 210 k-points): 19 s on 4 vCPUs (Intel Xeon)."]}}